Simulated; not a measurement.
{"formula": "KPaV2O8", "space_group": "P-3m1", "property": "relaxed structure and formation energy", "method": {"name": "r²SCAN", "program": "dft", "known_error": "On compounds of Pa to Cm in our tests, with or without rVV10, it missed over 50 measured formation enthalpies by 0.07 to 0.08 eV per atom and 147 volumes by 2.2% on average. Its competing phases and elements may have used any of our builds. Put on one zero, their energies agreed within 0.13 meV per atom in nine of ten, but about one magnetic run in fifty ended in another state."}, "notes": ["A learned potential took the relaxation's first steps, and DFT finished it. No distortion of lower symmetry was looked for, except any that an order of spins or orbitals brings, so the crystal may be unstable against one.", "The values with spin–orbit coupling rest on a further run, with no atom moved. All the others leave it out. With Pa to Cm we haven't tested the coupling's effect on the formation energy against measurement, and it can differ much between functionals and between programs.", "The hull is built from a list of measured and predicted phases of these elements, in the same method. Most of those were relaxed by a learned potential and then loosely by DFT, which in a few left the potential's cell as it was.", "In our tests the cohesive energies of 22 transition metals missed by 0.4 eV per atom on average, and a compound carries its elements' errors in proportion.", "In our tests the cohesive energies of Th to Cm missed by up to 1 eV per atom.", "A label such as O1 counts that element's sites, in the structure's order.", "The formation energy is relative to bcc K, tetragonal Pa, bcc V and O₂ molecules.", "Our list of phases has no other structure of this formula, so none was compared.", "Few compounds of Pa have been made, so a missing competing phase is likelier than usual.", "Protactinium has no stable isotope, so this crystal is radioactive.", "Where empty 5f levels set the gap, that in r²SCAN can be far narrower than a hybrid functional's, and we haven't tested it against measurement."], "structure": {"cell": {"a": 5.806, "c": 7.43}, "sites": [["K", "1a", 0, 0, 0], ["Pa", "1b", 0, 0, 0.5], ["V", "2d", "1/3", "2/3", 0.2427], ["O", "2d", "1/3", "2/3", 0.0264], ["O", "6i", 0.1692, 0.8308, 0.321]], "relaxed_in": "r²SCAN", "before_relaxation": {"source": "a calculated one from the Alexandria database", "space_group": "P-3m1", "cell": {"a": 5.893, "c": 7.663}, "sites": [["K", "1a", 0, 0, 0], ["Pa", "1b", 0, 0, 0.5], ["V", "2d", "1/3", "2/3", 0.2509], ["O", "2d", "1/3", "2/3", 0.0365], ["O", "6i", 0.1684, 0.8316, 0.3274]]}}, "values": {"formation_energy_eV_per_atom": -2.921, "energy_above_hull_meV_per_atom": 0, "cohesive_energy_eV_per_atom": 6.2, "band_gap_eV": 3.46, "gap_is_direct": false, "least_direct_gap_eV": 3.54, "density_g_per_cm3": 3.83, "volume_Å3_per_atom": 18.08, "magnetic_order": "none", "formation_energy_with_spin_orbit_eV_per_atom": -2.932, "band_gap_with_spin_orbit_eV": 3.39, "least_direct_gap_with_spin_orbit_eV": 3.44, "dimensions_of_bonding": 3, "is_polar": false, "nearest_neighbours_Å": {"V–O": 1.61, "Pa–O": 2.16, "K–O": 2.93}, "neighbours": {"K": "12 O (6 at 2.93 and 6 at 3.36 Å)", "Pa": "6 O at 2.16 Å [PaO₆ octahedron, angles 86 to 94°]", "V": "4 O (1 at 1.61 and 3 at 1.75 Å) [VO₄ tetrahedron]", "O1": "1 V at 1.61 Å and 3 K at 3.36 Å", "O2": "1 V at 1.75 Å, 1 Pa at 2.16 Å and 1 K at 2.93 Å"}, "shortest_distances_of_other_pairs_Å": {"K–Pa": 3.72, "K–V": 3.81, "Pa–V": 3.86}, "lowest_mixture_of_other_formulas": [{"formula": "K3V5O14", "space_group": "P31m", "share_of_atoms": 0.611, "formation_energy_eV_per_atom": -2.544, "structure_is_from": "the Materials Project"}, {"formula": "Pa2O5", "space_group": "R-3m", "share_of_atoms": 0.194, "formation_energy_eV_per_atom": -3.848, "structure_is_from": "our own calculations"}, {"formula": "PaVO5", "space_group": "C2/c", "share_of_atoms": 0.194, "formation_energy_eV_per_atom": -3.177, "structure_is_from": "Alexandria"}], "energy_above_that_mixture_meV_per_atom": 0}, "notes_on_the_results": {"notes": ["Through its 6 O, Pa shares corners with 6 V. Through its 4 O, V shares corners with 3 Pa. That count leaves out K.", "The relaxed crystal is itself among the listed phases, one from Alexandria.", "No moments survive from a start with parallel spins.", "The band gap is indirect, from M to A. The least direct gap lies at A."]}, "run_times": {"relaxation_and_ground_state": ["The learned potential PET-OMat, first guess at the structure, which DFT may not use (12 atoms): 7 s on 4 vCPUs (Intel Xeon).", "r²SCAN single point, 3 runs (12 atoms): from 5 s (36 k-points) to 11 s (240 k-points) on 4 vCPUs (Intel Xeon), summing to 23 s.", "r²SCAN relaxation (12 atoms, 48 k-points, 7 steps): 15 s on 4 vCPUs (Intel Xeon).", "r²SCAN single point with band energies, 2 runs (12 atoms, 48 k-points): 6 s (bands at 9 k-points) and 8 s (bands at 39 k-points) on 4 vCPUs (Intel Xeon).", "r²SCAN+SOC single point with band energies (12 atoms, 36 k-points, bands at 10 k-points): 8 s on 16 vCPUs (Intel Xeon).", "Together these used 6.1 vCPU-minutes."]}}